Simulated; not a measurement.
{"formula": "PbVO3", "space_group": "P4mm", "property": "band gap and magnetic moments under pressure", "method": {"name": "r²SCAN+U (U = 1 eV on V), from cells of slightly less and more volume with the shape and atoms relaxed, at 0 K", "program": "dft", "known_error": "In our tests of r²SCAN on nine mostly stiff crystals without moments, the gap's dE/d ln V was on average 1.0 eV from the measured one and its dE/dP 7 meV per GPa, though a soft crystal's error per GPa can be many times that, and those tests say nothing of a magnet's slopes."}, "notes": ["The slopes leave out spin–orbit coupling, which can change them.", "The remaining notes are on the crystal's structure and ground state.", "The measured crystal that matches it was made under high pressure, and may be only metastable at normal pressure.", "r²SCAN+U can choose the wrong magnetic order, or give one to a crystal that really has none.", "A U can give moments to a compound with one d electron that really has none, as it does the metal SrVO₃, and VO₂, whose ions really pair."], "structure": {"cell": {"a": 3.79, "c": 4.771}, "sites": [["Pb", "1a", 0, 0, 0], ["V", "1b", 0.5, 0.5, 0.4317], ["O", "1b", 0.5, 0.5, 0.7766], ["O", "2c", 0.5, 0, 0.3068]], "relaxed_in": "r²SCAN+U (U = 1 eV on V)", "starting_structure": "a measured one from the Crystallography Open Database"}, "values": {"gap_slope_with_pressure_meV_per_GPa": -39.5, "gap_slope_with_log_volume_eV": 1.83, "least_direct_gap_slope_with_log_volume_eV": 2.68, "log_moment_slope_with_log_volume": 0.33, "hydrostatic_bulk_modulus_GPa": 46.4}, "ground_state": {"method": "r²SCAN+U", "program": "dft", "energy_above_hull_meV_per_atom": 15, "band_gap_eV": 1.7, "band_gap_with_spin_orbit_eV": 1.63, "magnetic_order": "antiferromagnetic"}, "notes_on_the_results": {"notes": ["With 2% less and more volume (steps of 0.02 in ln V), and the shape and atoms relaxed, in the same magnetic order, the pressure changes by +0.97 and −0.88 GPa, which is a bulk modulus of 46.4 GPa. Each 1% of volume changes a by 0.02% and c by 0.95%.", "The r²SCAN+U gap changes by −36 meV when squeezed and by +38 meV when stretched, so dE/d ln V is 1.83 eV and dE/dP is −39.5 meV per GPa.", "The least direct gap changes by −53 meV when squeezed and by +54 meV when stretched, so its dE/d ln V is 2.68 eV and its dE/dP is −57.8 meV per GPa.", "The integral of the spin density's size, which is 0.24 μB per atom, changes by −0.66% when squeezed and by +0.66% when stretched, so d ln m/d ln V is 0.33."]}, "run_times": {"this_property": ["r²SCAN+U relaxation in a fixed cell, 5 runs (10 atoms, 288 k-points, spin-polarised): from 15 s (3 steps) to 19 s (4 steps) on 16 vCPUs (AMD EPYC), summing to 88 s.", "r²SCAN+U single point with band energies, 3 runs (10 atoms, 288 k-points, bands at 22 k-points, spin-polarised): 22 to 25 s each on 4 vCPUs (AMD EPYC), summing to 70 s.", "Together these used 28 vCPU-minutes."]}}